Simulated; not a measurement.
{"material": "HfO2 with La on 6.25% of the cation sites and compensating vacancies on 1.56% of the O sites, as a (111) film at -2% biaxial strain", "series": ["Fluorite oxides with 2 La on cation sites and 1 anion vacancy, in a cell of 32 formula units, as a (111) film at -2% strain: the host changes", "HfO2 with 2 X on cation sites and 1 anion vacancy, in a cell of 32 formula units, as a (111) film at -2% strain: the element X changes", "HfO2 with 2 La on cation sites and 1 anion vacancy, in a cell of 32 formula units, as a (111) film: the strain changes", "HfO2 with 2n La on cation sites and n anion vacancies, in a cell of 32 formula units, as a (111) film at -2% strain: the number n changes"], "method": "Plane-wave PAW DFT in our DFT code, with static nuclei, in a neutral periodic cell of 32 formula units, Hf30La2O63. Structures were searched with the learned potential PET-MAD, which also proposed the steps, and relaxed on r²SCAN+rVV10's forces at the k-point (¼, ¼, ¼). Values in r²SCAN, PBEsol and LDA are each relaxed again in that functional, on its own lattice, and HSE06's are single points on the r²SCAN+rVV10 structures. Energies, gaps and charges are taken on four k-points that include Γ, after a search for lower electronic states, which also tries spin in the main method, and in the others if the gap is narrow. A gap is between the last filled and the first empty level there, a defect's included. The smooth cutoff is centred at 570 eV, or 510 eV in HSE06. The film is a bulk cell with no surfaces, whose plane is held at this strain from the same composition's stress-free polar phase (positive is tensile). It can stretch and shear out of that plane. The polar phase's long axis is a, its polar and spacer layers alternate along b, and its polar axis is c. Space groups are those of the pure oxides. The starting state was tested for a plateau by relaxing its atoms further, towards 0.001 eV/Å, and then its cell if they moved, and any fall of over 0.5 meV per formula unit was kept. The reversed states and any minimum on a route weren't tested so. The cations are in one fixed quasi-random arrangement. Coordinations are Hoppe's effective ones, with their weighted bond lengths. The dopants' and vacancies' sites aren't searched again in the reversed state, so it can differ in energy. Uniform reversal is a climbing elastic band on which the rows of anions along c are held in step, as is the ions' net shift along a and b. The atoms are otherwise free. A barrier is its top over the starting state. That top wasn't tested for a second unstable direction, so a lower way may lie beside it. The polarisation is half the charge that a reversal moves along c, by Berry phases. Those phases, and the images' and the reversed state's energies, are at (¼, ¼, ¼). The steepest slope is the field along c at which the band's own path would run downhill throughout. Nothing is relaxed in a field, so it only estimates the intrinsic coercive field. Real films switch by nuclei and moving walls, at lower fields. The free path holds no atoms, and its barrier depends on the cell's size. It was searched with PET-MAD, on which its way between the saddles rests. The other methods have only the saddle that is highest in the main one.", "known_errors": ["The checks against measurements give mean differences, for r²SCAN+rVV10 unless another method is named. Our marks were set beforehand. A value's is in brackets, and changes between compositions or stresses have to be within 50% of their size, with 80% going the right way.", "The polarisation by the tetragonal route, against spontaneous ones inferred from Y-doped HfO2 films: 12% off on 3 values (mark 20%). This met our marks.", "That polarisation, against √3 times the remanent one of (111) HfO2 films with Ce, Y or Zr: 2.1 times as large on 5 values (mark 20%); the changes are 46% off; 2 of 2 go the right way. This missed our marks. A remanent value counts only the part of a film that is polar and switches.", "The steepest slope of a uniform reversal's energy against its polarisation, on the route where it's least, against the coercive fields along c of (111) HfO2 films with Ce, Y or Zr: 7.7 times as large on 5 values (mark 50%). This missed our marks. Films switch by nuclei and moving walls.", "Barriers have no measured values. Other dopants weren't checked, nor the effects of vacancies or strain.", "VASP's r²SCAN+rVV10 differs by 4% on 22 barriers (of 74 meV per formula unit on average).", "In undoped crystals, on 24 barriers (of 106 meV per formula unit on average), the differences from the RPA are 5% for r²SCAN+rVV10, 7% for r²SCAN, 5% for PBEsol, 9% for LDA and 12% for HSE06.", "The free path is searched twice, the second time harder, and the lower sound one is kept. ", "Our DFT code warns that the Berry phases' mesh is coarse, but 2×2×4 k-points changed 15 polarisations by 0.3% at most.", "Another quasi-random arrangement of the dopants changed 48 uniform barriers by 11% on average, and 37 meV per formula unit at most."], "starting_state": {"r²SCAN+rVV10": {"a_b_c_A": [5.216, 5.009, 5.068], "angles_deg": [88.3, 88.5, 88.6], "volume_per_cation_site_A3": 33.07, "by_element": {"La": {"coordination": 6.5, "bond_A": 2.375, "bader_charge_e": 2.13}, "Hf": {"coordination": 6.6, "bond_A": 2.116, "bader_charge_e": 2.72}, "O": {"bond_A": 2.12, "bader_charge_e": -1.36}}, "mean_anion_shifts_from_fluorite_A": {"tetragonal_along_a": 0.343, "polar_along_c": 0.285, "antipolar_along_c": 0.285}, "mean_stress_in_the_plane_GPa": -7.9}, "gap_eV": {"r²SCAN+rVV10": 3.99, "HSE06": 5.06}}, "uniform_reversal": {"by the tetragonal structure": {"motion": "The threefold oxygens go back through their fluorite sites, and the same layers end polar.", "barrier_meV_per_formula_unit": {"r²SCAN+rVV10": 72.6, "r²SCAN": 69.8, "PBEsol": 63.6, "LDA": 65.2, "HSE06": 58.4}, "polarisation_uC_per_cm2": {"r²SCAN+rVV10": 49.4, "r²SCAN": 46.9, "PBEsol": 49.4, "LDA": 51.1}, "steepest_slope_as_a_field_there_and_back_MV_per_cm": {"r²SCAN+rVV10": [9.4, 6.7], "r²SCAN": [9.2, 6.6], "PBEsol": [8.0, 6.6], "LDA": [8.1, 6.3]}, "reversed_state's_energy_meV_per_formula_unit": {"r²SCAN+rVV10": 56.0, "r²SCAN": 54.9, "PBEsol": 48.9, "LDA": 50.5}, "r²SCAN+rVV10": {"band": "It began as a straight one by the undistorted tetragonal structure, since a band by way of the relaxed tetragonal minimum was higher.", "polarisation_normal_to_the_film_uC_per_cm2": 29.4, "anions'_mean_travel_against_the_cations_A": 0.53, "effective_charge_of_an_anion_over_that_travel_e": -1.95, "images": {"charge_switched_uC_per_cm2": [0.0, 5.1, 11.8, 19.9, 28.2, 37.4, 46.7, 54.4, 66.5, 79.0, 85.8, 92.8, 98.8], "energy_meV_per_formula_unit": [0.0, 3.8, 15.9, 29.4, 40.3, 45.8, 49.5, 59.8, 69.6, 72.8, 69.6, 60.2, 56.0], "largest_force_left_eV_per_A": 0.05}}, "top": {"r²SCAN+rVV10": {"a_b_c_A": [5.246, 5.059, 5.072], "angles_deg": [87.8, 88.1, 87.8], "volume_per_cation_site_A3": 33.58, "by_element": {"La": {"coordination": 6.8, "bond_A": 2.366, "bader_charge_e": 2.13}, "Hf": {"coordination": 6.4, "bond_A": 2.115, "bader_charge_e": 2.72}, "O": {"coordination": 3.2, "bond_A": 2.123, "bader_charge_e": -1.36}}, "mean_anion_shifts_from_fluorite_A": {"tetragonal_along_a": 0.3, "polar_along_c": -0.136, "antipolar_along_c": -0.113}, "mean_stress_in_the_plane_GPa": -5.4}, "gap_eV": {"r²SCAN+rVV10": 4.15, "HSE06": 5.24}}}, "with the layers changing roles": {"motion": "The spacer layers turn polar as the polar ones turn into spacers. Halfway is the Pbcn structure, or the tetragonal one where the antipolar shift vanishes.", "barrier_meV_per_formula_unit": {"r²SCAN+rVV10": 68.2, "r²SCAN": 63.9, "PBEsol": 60.5, "LDA": 60.0, "HSE06": 55.8}, "polarisation_uC_per_cm2": {"r²SCAN+rVV10": 52.6, "r²SCAN": 49.5, "PBEsol": 52.3, "LDA": 54.8}, "steepest_slope_as_a_field_there_and_back_MV_per_cm": {"r²SCAN+rVV10": [8.6, 8.4], "r²SCAN": [8.6, 9.2], "PBEsol": [7.4, 7.2], "LDA": [7.6, 7.1]}, "reversed_state's_energy_meV_per_formula_unit": {"r²SCAN+rVV10": 33.2, "r²SCAN": 33.2, "PBEsol": 31.0, "LDA": 33.2}, "antipolar_shift_near_halfway_A": {"r²SCAN+rVV10": 0.07, "r²SCAN": 0.09, "PBEsol": 0.06, "LDA": 0.04}, "r²SCAN+rVV10": {"polarisation_normal_to_the_film_uC_per_cm2": 31.3, "anions'_mean_travel_against_the_cations_A": 0.566, "effective_charge_of_an_anion_over_that_travel_e": -1.95, "images": {"charge_switched_uC_per_cm2": [0.0, 6.8, 14.9, 22.4, 29.0, 35.8, 43.4, 52.0, 62.0, 72.0, 84.8, 95.9, 105.1], "energy_meV_per_formula_unit": [0.0, 6.1, 20.3, 31.5, 39.6, 44.9, 49.7, 56.6, 64.6, 68.4, 61.2, 44.0, 33.2], "largest_force_left_eV_per_A": 0.07}}, "top": {"r²SCAN+rVV10": {"a_b_c_A": [5.219, 5.057, 5.073], "angles_deg": [87.8, 88.4, 88.1], "volume_per_cation_site_A3": 33.42, "by_element": {"La": {"coordination": 7.1, "bond_A": 2.378, "bader_charge_e": 2.13}, "Hf": {"coordination": 6.3, "bond_A": 2.115, "bader_charge_e": 2.73}, "O": {"coordination": 3.2, "bond_A": 2.123, "bader_charge_e": -1.37}}, "mean_anion_shifts_from_fluorite_A": {"tetragonal_along_a": 0.283, "polar_along_c": -0.096, "antipolar_along_c": 0.114}, "mean_stress_in_the_plane_GPa": -6.1}, "gap_eV": {"r²SCAN+rVV10": 4.18, "HSE06": 5.28}}}, "across the cation planes": {"motion": "The threefold oxygens go on through a plane of cations, by the Pbcm structure. That moves charge the opposite way to the other two routes.", "barrier_meV_per_formula_unit": {"r²SCAN+rVV10": 141.1, "r²SCAN": 154.8, "PBEsol": 142.4, "LDA": 138.9, "HSE06": 165.3}, "polarisation_uC_per_cm2": {"r²SCAN+rVV10": 64.3, "r²SCAN": 66.4, "PBEsol": 65.0, "LDA": 64.5}, "steepest_slope_as_a_field_there_and_back_MV_per_cm": {"r²SCAN+rVV10": [16.0, 16.2], "r²SCAN": [16.5, 17.1], "PBEsol": [16.2, 16.5], "LDA": [16.7, 16.7]}, "reversed_state's_energy_meV_per_formula_unit": {"r²SCAN+rVV10": 11.3, "r²SCAN": 13.3, "PBEsol": 11.4, "LDA": 10.8}, "r²SCAN+rVV10": {"polarisation_normal_to_the_film_uC_per_cm2": 38.3, "anions'_mean_travel_against_the_cations_A": 0.659, "effective_charge_of_an_anion_over_that_travel_e": -2.05, "images": {"charge_switched_uC_per_cm2": [0.0, 6.8, 15.9, 29.1, 46.3, 66.1, 82.6, 97.9, 111.1, 121.5, 128.6], "energy_meV_per_formula_unit": [0.0, 8.2, 37.0, 77.1, 121.2, 141.2, 126.9, 91.8, 49.5, 19.8, 11.3], "largest_force_left_eV_per_A": 0.05}}, "top": {"r²SCAN+rVV10": {"a_b_c_A": [5.243, 4.968, 5.003], "angles_deg": [89.5, 88.9, 88.8], "volume_per_cation_site_A3": 32.57, "by_element": {"La": {"coordination": 6.6, "bond_A": 2.4, "bader_charge_e": 2.12}, "Hf": {"coordination": 6.2, "bond_A": 2.105, "bader_charge_e": 2.71}, "O": {"coordination": 3.0, "bond_A": 2.102, "bader_charge_e": -1.36}}, "mean_anion_shifts_from_fluorite_A": {"tetragonal_along_a": 0.357, "polar_along_c": 0.618, "antipolar_along_c": 0.619}, "mean_stress_in_the_plane_GPa": -6.0}, "gap_eV": {"r²SCAN+rVV10": 3.86, "HSE06": 4.91}}}}, "easiest_uniform_route": {"r²SCAN+rVV10": "with the layers changing roles", "r²SCAN": "with the layers changing roles", "PBEsol": "with the layers changing roles", "LDA": "with the layers changing roles", "HSE06": "with the layers changing roles"}, "lowest_free_path_found": {"search": "PET-MAD relaxed 22 paths, towards 3 reversed states. The one that was kept, by its r²SCAN+rVV10 top, began as the route across the cation planes, taken by single rows of oxygen. It has 7 high summits in PET-MAD, of which r²SCAN+rVV10 refined 3.", "barrier_meV_per_formula_unit": {"r²SCAN+rVV10": 32.2, "r²SCAN": 37.9, "PBEsol": 33.1, "LDA": 32.0, "HSE06": 40.0}, "PET-MAD": {"deepest_well_on_the_way_under_both_polar_states_meV_per_formula_unit": 8}, "r²SCAN+rVV10": {"barrier_eV_per_cell": 1.03, "barrier_over_the_lowest_uniform_one": 0.47, "rows_of_oxygen_at_the_top": {"under a fifth of the way": 1, "on their way": 2, "over four fifths of the way": 5}}, "top": {"r²SCAN+rVV10": {"a_b_c_A": [5.206, 4.991, 5.068], "angles_deg": [88.6, 88.6, 88.9], "volume_per_cation_site_A3": 32.89, "by_element": {"La": {"coordination": 6.6, "bond_A": 2.378, "bader_charge_e": 2.13}, "Hf": {"coordination": 6.6, "bond_A": 2.117, "bader_charge_e": 2.72}, "O": {"bond_A": 2.12, "bader_charge_e": -1.36}}, "mean_anion_shifts_from_fluorite_A": {"tetragonal_along_a": 0.332, "polar_along_c": 0.77, "antipolar_along_c": 0.768}, "mean_stress_in_the_plane_GPa": -6.8}, "gap_eV": {"r²SCAN+rVV10": 4.15, "HSE06": 5.24}}}, "changes": {"from": "HfO2 with La on 6.25% of the cation sites and compensating vacancies on 1.56% of the O sites, as a (111) film at 0% biaxial strain", "the barrier to uniform reversal by the tetragonal structure, in meV per formula unit": {"r²SCAN+rVV10": -0.6, "r²SCAN": 0.1, "PBEsol": -1.1, "LDA": -0.9, "HSE06": -6.5, "methods_agree_on_the_sign": "too close to tell"}, "the barrier to uniform reversal with the layers changing roles, in meV per formula unit": "Not compared, as the two cases' bands pass by different structures halfway.", "the barrier to uniform reversal across the cation planes, in meV per formula unit": {"r²SCAN+rVV10": -12.4, "r²SCAN": -9.6, "PBEsol": -10.6, "LDA": -12.5, "HSE06": -12.9, "methods_agree_on_the_sign": "yes"}, "the barrier on the lowest free path found, in meV per formula unit": {"methods_agree_on_the_sign": "no among these, but there is no value in r²SCAN, PBEsol and LDA", "note": "In the other case the free path's top may not be its true saddle. The two paths lead to different reversed states, by different routes, which the methods can rank differently."}, "the polarisation that reverses by the tetragonal structure, in μC/cm²": {"r²SCAN+rVV10": 1.6, "r²SCAN": 0.9, "PBEsol": 1.3, "LDA": 0.8, "methods_agree_on_the_sign": "yes"}, "the polarisation that reverses across the cation planes, in μC/cm²": {"r²SCAN+rVV10": -2.1, "r²SCAN": -1.3, "PBEsol": -1.5, "LDA": -1.7, "methods_agree_on_the_sign": "yes"}}, "r²SCAN+rVV10_structure_at_the_top_with_the_layers_changing_roles": {"cell_A": [[10.434, 0.227, 0.167], [0.118, 10.112, 0.167], [0.118, 0.227, 10.143]], "fractional_positions": {"La": "0.0022 0.9952 0.0250; 0.2490 0.4966 0.2663", "Hf": "0.0057 0.9970 0.5235; 0.9802 0.2565 0.2768; 0.9939 0.2587 0.7741; 0.0039 0.5028 0.0195; 0.0114 0.4893 0.5257; 0.9829 0.7503 0.2748; 0.9933 0.7503 0.7658; 0.2396 0.0001 0.2858; 0.2482 0.9983 0.7707; 0.2430 0.2338 0.0044; 0.2640 0.2586 0.5315; 0.2456 0.5055 0.7807; 0.2636 0.7655 0.0339; 0.2605 0.7575 0.5299; 0.5035 0.0096 0.0240; 0.5100 0.9934 0.5312; 0.4982 0.2425 0.2787; 0.4928 0.2581 0.7776; 0.5090 0.5198 0.0079; 0.5068 0.4941 0.5258; 0.4934 0.7608 0.2778; 0.4889 0.7548 0.7705; 0.7433 0.0055 0.2783; 0.7501 0.0022 0.7778; 0.7531 0.2539 0.0204; 0.7610 0.2593 0.5336; 0.7357 0.5045 0.2782; 0.7528 0.5086 0.7751; 0.7543 0.7580 0.0243; 0.7611 0.7586 0.5284", "O": "0.1615 0.1112 0.1335; 0.0762 0.1058 0.3673; 0.1668 0.1063 0.6164; 0.1186 0.1340 0.8729; 0.0947 0.3608 0.1443; 0.1327 0.3535 0.4118; 0.1137 0.3693 0.6564; 0.1456 0.3778 0.9005; 0.1565 0.6098 0.0984; 0.0809 0.6143 0.3836; 0.1614 0.6141 0.6284; 0.0878 0.6101 0.8667; 0.1209 0.8496 0.1644; 0.1457 0.8717 0.4099; 0.1068 0.8715 0.6520; 0.1557 0.8636 0.8904; 0.4004 0.1774 0.1231; 0.3339 0.1448 0.3776; 0.4148 0.1388 0.6369; 0.3573 0.1235 0.8821; 0.4025 0.3755 0.4052; 0.3585 0.3859 0.6542; 0.3927 0.3801 0.9139; 0.4085 0.6474 0.1313; 0.3418 0.6550 0.3846; 0.4117 0.6366 0.6351; 0.3507 0.6334 0.8858; 0.3582 0.9036 0.1479; 0.3977 0.8934 0.4016; 0.3601 0.8826 0.6491; 0.4018 0.8801 0.9019; 0.6426 0.1315 0.1417; 0.5882 0.1023 0.3831; 0.6629 0.1107 0.6290; 0.6051 0.1392 0.8909; 0.5553 0.3922 0.1541; 0.6472 0.3599 0.3944; 0.6087 0.3644 0.6475; 0.6457 0.3911 0.9002; 0.6548 0.6212 0.1292; 0.5811 0.6074 0.3768; 0.6605 0.6100 0.6254; 0.6074 0.6408 0.8811; 0.6008 0.8810 0.1507; 0.6443 0.8632 0.3996; 0.6116 0.8658 0.6540; 0.6446 0.8945 0.9085; 0.8841 0.1456 0.1460; 0.8321 0.1392 0.3905; 0.9170 0.1447 0.6324; 0.8480 0.1374 0.8808; 0.8324 0.3880 0.1463; 0.8903 0.3908 0.4014; 0.8603 0.3867 0.6524; 0.8969 0.3772 0.9023; 0.9088 0.6417 0.1281; 0.8264 0.6458 0.3737; 0.9092 0.6390 0.6271; 0.8467 0.6295 0.8858; 0.8427 0.8757 0.1572; 0.8955 0.8849 0.4001; 0.8563 0.8895 0.6439; 0.8858 0.8691 0.8874"}}, "run_times": ["tighter r²SCAN+rVV10 relaxations of the phases in our DFT code, 5 runs (95 atoms): 64 to 163 s each on 8 vCPUs (AMD EPYC 9755, Intel Xeon, Intel Xeon 6975P-C).", "one route's r²SCAN+rVV10 relaxations and elastic bands in our DFT code, with starts and steps from PET-MAD, 4 runs (95 atoms): 783 to 2,314 s each on 8 vCPUs (AMD EPYC 9755).", "a search for paths with PET-MAD, and its r²SCAN+rVV10 saddles in our DFT code, 4 runs (95 atoms): 719 to 2,150 s each on 16 vCPUs (AMD EPYC, Intel Xeon 6975P-C).", "r²SCAN+rVV10 single points in our DFT code, with a search for lower electronic states and Bader charges (95 atoms): 1,590 s on 8 vCPUs (AMD EPYC).", "the phases, bands and saddle relaxed again in r²SCAN, in our DFT code, with steps from PET-MAD (95 atoms): 2,005 s on 8 vCPUs (AMD EPYC).", "tighter r²SCAN relaxations of the phases in our DFT code (95 atoms): 318 s on 8 vCPUs (AMD EPYC 9755).", "r²SCAN single points in our DFT code, with a search for lower electronic states (95 atoms): 875 s on 8 vCPUs (AMD EPYC 9755).", "the phases, bands and saddle relaxed again in PBEsol, in our DFT code, with steps from PET-MAD (95 atoms): 1,323 s on 8 vCPUs (AMD EPYC).", "tighter PBEsol relaxations of the phases in our DFT code (95 atoms): 165 s on 8 vCPUs (AMD EPYC).", "PBEsol single points in our DFT code, with a search for lower electronic states (95 atoms): 162 s on 8 vCPUs (AMD EPYC).", "the phases, bands and saddle relaxed again in LDA, in our DFT code, with steps from PET-MAD (95 atoms): 1,404 s on 8 vCPUs (AMD EPYC).", "tighter LDA relaxations of the phases in our DFT code (95 atoms): 275 s on 8 vCPUs (AMD EPYC 9755).", "LDA single points in our DFT code, with a search for lower electronic states (95 atoms): 241 s on 8 vCPUs (AMD EPYC 9755).", "HSE06 single points in our DFT code, with a search for lower electronic states, 2 runs (95 atoms): 14 to 72 s each on one H100.", "r²SCAN+rVV10 single points in our DFT code, with a search for lower electronic states and Berry phases (95 atoms): 2,775 s on 8 vCPUs (AMD EPYC 9755).", "r²SCAN single points in our DFT code, with a search for lower electronic states and Berry phases (95 atoms): 3,297 s on 8 vCPUs (AMD EPYC 9755).", "PBEsol single points in our DFT code, with a search for lower electronic states and Berry phases (95 atoms): 484 s on 8 vCPUs (AMD EPYC).", "LDA single points in our DFT code, with a search for lower electronic states and Berry phases (95 atoms): 836 s on 8 vCPUs (AMD EPYC 9755)."]}